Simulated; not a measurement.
{"step": "Al(Me-amd)(CH3)* → Al(Me-amd)* + CH3*", "abbreviations": {"Me-amd": "N,N'-dimethylacetamidinate, C4H9N2"}, "face": "IrAl(110)", "about": "Part of a network of reactions for the thermal atomic layer deposition of IrAl on itself. The slab was cut from the crystal at rev-vdW-DF2's lattice (a = 3.006 Å), and is 6.5 Å thick, with its lowest 50% of atoms held and Al and Ir outermost. In rev-vdW-DF2 it had the lowest surface energy, by only 1 to 3%, of 8 endings of 5 low-index faces that aren't polar, each in its smallest cell, at chemical potentials midway between those of the film's equilibria with its two neighbouring solids. In rev-vdW-DF2's tests of this slab with Cl, CO and an adatom, a finer k-mesh than the energies' moved an energy of adsorption by up to 0.04 eV (2.2%), a wider cell (where the site was the same) by 0.02 eV (1.0%), and more held layers by 0.08 eV (4.1%), where the percentages are of those energies' mean size.", "method": "Plane-wave PAW DFT in our DFT code. rev-vdW-DF2 made the structures and vibrations, from starts that learned potentials proposed, and r²SCAN+rVV10, optB88-vdW and RPBE are single points on those structures. optB88-vdW is close kin to rev-vdW-DF2, so their agreement shows little, and RPBE has no dispersion, so it binds large fragments too weakly. A star marks what is adsorbed. Each fragment is alone in its cell on a clean face, where a film that grows is crowded and rough. Energies are electronic, with no zero-point energy unless they say so. The slab is Al32Ir32, with its lowest 32 atoms held, in a cell of 1.02 nm² by 25 Å, with a dipole correction. Its k-mesh is 2×2 shifted for structures and 3×3 for energies, which are extrapolated from a Gaussian smearing of 0.2 eV. Each energy had a search for lower electronic states. rev-vdW-DF2's also tested for a magnet, and the other methods have spin only where it found one. Wavenumbers are with the slab held still, so by the reduced mass the stretch of a bond to one of its atoms is too low, by up to about half where that atom is much the lighter. Reactants and products are each at their lowest found, and apart, from runs that aren't among those timed here. Atoms count as bonded within 1.22 times the sum of their covalent radii plus 0.1 Å, and hollows of different stacking aren't told apart.", "search": "The learned potential PET-MAD began 18 scans and 40 guesses with the bonds half made, and refined the lowest, which it also tried at 24 other places. Another learned potential climbed from 32 copies of the lowest tops. DFT tried 3 of the lowest paths, and a lower one may exist. Moves between sites and conformers are taken to be faster than the step. One calculator jumped between all these structures, which is the likely cause of any warning on its trajectory's energy.", "known_errors": ["Against 15 barriers of small molecules on Ru, Rh, Ir and NiAl, derived from measurements (three are those of functionals that match molecular beams, one of them RPBE), the mean absolute error was 0.41 eV (46% of the mean size) in rev-vdW-DF2, 0.50 (55%) in r²SCAN+rVV10, 0.35 (39%) in optB88-vdW and 0.16 (18%) in RPBE. On average rev-vdW-DF2 put the 7 from the gas 0.56 eV (77%) too low, the 5 splittings on the surface 0.29 eV (31%) too low and the 3 recombinations 0.28 eV (22%) too high. In rev-vdW-DF2, 29 differences between them of over 0.2 eV (0.87 on average) were 58% off, and 86% had the right sign. So rev-vdW-DF2 missed our pass mark (0.2 eV and 25%, with differences under 50% off and 85% right in sign). RPBE met it. Trends between faces are barely tested. No measured case had a halogen, a precursor or a large ligand, or was on Mo or a silicide.", "In all 26 whole reactions that were checked against tabulated enthalpies (of metal halides, carbonyls and RuO₄), all four methods put the way from the gaseous precursor to the film too far uphill, by a mean 1.6 to 1.9 eV a molecule (47% to 57% of the mean size). Their spread doesn't show this error, and how it's shared among the steps is unknown.", "A random 162 steps were searched again on PET-MAD alone, about three times as hard and from another seed. In rev-vdW-DF2 its top was over 0.1 eV lower (about 14% of a typical barrier) in 24, and that much higher in 11. Only 10 of the lower ones were converged saddles that lead to the products, and those were at most 0.5 eV lower.", "As a test of the program alone, VASP made r²SCAN+rVV10 single points on the same structures for 1099 steps of smaller fragments without spin. Its barriers differed from our DFT code's by a mean 0.004 eV (0.6% of their mean size), and by at most 0.03."], "outcome": "The top is a saddle that was converged on DFT's forces, with a negative curvature along its mode. DFT relaxations from its two sides gave the structures before and after it. Those could stop at 0.05 eV/Å, so either may be a shelf and no true minimum.", "top_above_the_reactants_eV": {"rev-vdW-DF2": 0.46, "r²SCAN+rVV10": 0.38, "optB88-vdW": 0.57, "RPBE": 0.16, "range": "0.41 eV, 104% of their mean size (0.19 eV without RPBE)"}, "reaction_energy_eV": {"rev-vdW-DF2": -0.12, "r²SCAN+rVV10": -0.22, "optB88-vdW": 0.01, "RPBE": -0.51, "range": "0.52 eV, 242% of their mean size (0.23 eV without RPBE)", "signs": "too near zero to tell"}, "rates": {"about": "By transition-state theory, at kT/h over the highest in free energy of the top and the two sides, with no tunnelling, diffusion or count of equivalent paths. Where two fragments meet, a constant is per site, and is to be multiplied by both coverages. The adsorbate's atoms vibrate harmonically on a rigid slab, with imaginary modes and those under 50 cm⁻¹ raised to that, which understates the entropy of what is loosely bound.", "°C": [200, 300, 400], "forward": {"rev-vdW-DF2_zero_point_change_to_the_top_eV": 0.0, "rev-vdW-DF2_prefactor_over_the_top_at_300_°C_per_s": "2.0e+13", "log10_rate_constant_per_s": {"rev-vdW-DF2": [8.3, 9.2, 9.8], "r²SCAN+rVV10": [9.1, 9.9, 10.4], "optB88-vdW": [7.2, 8.3, 9.0], "RPBE": [11.5, 11.9, 12.1], "range": [4.3, 3.6, 3.1], "range_without_RPBE": [1.9, 1.6, 1.4]}}, "backward": {"rev-vdW-DF2_zero_point_change_to_the_top_eV": 0.0, "rev-vdW-DF2_prefactor_over_the_top_at_300_°C_per_s": "4.9e+11", "log10_rate_constant_per_s": {"rev-vdW-DF2": [5.5, 6.6, 7.3], "r²SCAN+rVV10": [5.3, 6.4, 7.2], "optB88-vdW": [5.7, 6.7, 7.5], "RPBE": [4.5, 5.7, 6.6], "range": [1.2, 1.0, 0.9], "range_without_RPBE": [0.4, 0.3, 0.3]}}}, "in_rev-vdW-DF2": {"apart": {"Al(Me-amd)(CH3)*": "Al to 1 Al and 1 Ir; N to 1 Al", "Al(Me-amd)*": "Al to 2 Al and 2 Ir", "CH3*": "C to 1 Ir"}, "along_the_path": {"before": {"eV_against_the_top_on_the_structures_mesh": -0.23, "parting_Al1–C2_Å": 2.44, "bonded": "Al to 2 Al and 2 Ir; C to 1 Ir"}, "top": {"eV_against_the_top_on_the_structures_mesh": 0.0, "parting_Al1–C2_Å": 3.11, "bonded": "Al to 1 Ir; C to 1 Ir"}, "after": {"eV_against_the_top_on_the_structures_mesh": -0.6, "parting_Al1–C2_Å": 4.59, "bonded": "Al to 2 Al and 2 Ir; C to 1 Ir"}}, "at_the_top": {"bonds_to_the_slab_Å": {"Al1–Ir(s)": [2.3], "C2–Ir(s)": [2.19]}, "own_bonds_Å": {"Al1–N10": 1.91, "C6–N10": 1.45, "Al1–C11": 2.33, "N10–C11": 1.34, "C11–C12": 1.49, "Al1–N16": 1.91, "C11–N16": 1.34, "N16–C17": 1.45}, "bader_charge_e": 1.0, "bader_charges_e": {"Al1": 2.11, "C2": -0.21, "C6": 0.36, "N10": -1.37, "C11": 0.98, "C12": 0.02, "N16": -1.37, "C17": 0.36}, "work_function_eV": {"clean": 5.22, "with_it": 3.15}, "d_band_centre_of_the_bonded_atoms_when_clean_eV": -1.69, "largest_move_of_a_slab_atom_Å": 0.21, "wavenumbers_cm-1": "33i 30 36 41 51 77 86 108 119 143 147 161 171 211 214 267 278 331 432 535 554 586 602 742 746 803 931 1010 1063 1090 1109 1129 1140 1175 1261 1345 1385 1405 1412 1418 1429 1433 1442 1444 1446 1448 1497 1510 2899 2902 2911 2947 2951 2952 2982 2988 3006 3006 3016 3057", "structure_Å": "Al1 0.00 0.00 2.09; C2 -1.83 -2.51 2.11; H3 -2.47 -3.39 2.33; H4 -2.31 -1.64 2.59; H5 -0.86 -2.70 2.59; C6 1.76 -1.82 4.05; H7 2.33 -1.47 4.93; H8 2.46 -1.99 3.23; H9 1.29 -2.79 4.31; N10 0.78 -0.84 3.63; C11 -0.21 -0.35 4.39; C12 -0.41 -0.69 5.83; H13 -0.89 -1.68 5.89; H14 0.55 -0.75 6.35; H15 -1.07 0.03 6.33; N16 -0.99 0.46 3.66; C17 -2.19 1.13 4.13; H18 -2.59 1.74 3.31; H19 -2.97 0.41 4.44; H20 -1.98 1.80 4.98; Ir(s) 0.18 0.30 -0.18; Ir(s) -1.62 -2.24 -0.05"}}, "run_times": ["a search for a fragment's poses with the learned potential PET-MAD (84 atoms): 804 s on 16 vCPUs (Intel Xeon).", "a search for a step's saddles with the learned potential PET-MAD (84 atoms): 1,806 s on 16 vCPUs (Intel Xeon).", "rev-vdW-DF2 search for a saddle and its ends in our DFT code, with the learned potential PET-MAD choosing the steps, 2 runs (84 atoms): 600 to 1,292 s each on 16 vCPUs (AMD EPYC, Intel Xeon).", "rev-vdW-DF2 relaxation of a slab in our DFT code (64 atoms): 18 s on 16 vCPUs (AMD EPYC).", "rev-vdW-DF2 single point on a slab in our DFT code, with a search for lower electronic states, 3 runs (64 to 84 atoms): 13 to 185 s each on 16 vCPUs (AMD EPYC).", "r²SCAN+rVV10 single point on a slab in our DFT code, with a search for lower electronic states, 2 runs (64 to 84 atoms): 79 to 174 s each on 16 vCPUs (AMD EPYC).", "optB88-vdW single point on a slab in our DFT code, with a search for lower electronic states, 2 runs (64 to 84 atoms): 30 to 40 s each on 16 vCPUs (AMD EPYC).", "RPBE single point on a slab in our DFT code, with a search for lower electronic states, 2 runs (64 to 84 atoms): 19 to 98 s each on 16 vCPUs (AMD EPYC, Intel Xeon).", "searches for saddles and their ends with a learned potential, and not DFT (84 atoms): 37 s on one shared H100.", "rev-vdW-DF2 force constants of an adsorbate by finite differences in our DFT code, 4 runs (84 atoms): 331 to 792 s each on 16 vCPUs (AMD EPYC, Intel Xeon)."]}